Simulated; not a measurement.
{"formula": "Cr5B3", "space_group": "I4/mcm", "property": "shifts of the vibrations at Γ with pressure", "method": {"name": "harmonic modes at Γ, from force constants by perturbation theory in r²SCAN, in cells with 2% less and more volume, with the shape and atoms relaxed", "program": "The DFT code, with our own scripts for the modes and their slopes", "known_error": "In our only test on a metal, Sb, the slope was nearly twice the measured one, while in 14 insulators without moments, half of 62 measured slopes, all under 10 cm⁻¹ per GPa, were met within 0.4."}, "notes": ["A Grüneisen parameter is −d ln ν/d ln V, and a slope is that times the frequency over the bulk modulus, both at zero pressure and 0 K.", "In our tests, two codes' Grüneisen parameters differed by up to 0.15 for lines above 170 cm⁻¹, and mostly by up to 0.4 for those from 90 to 150, and none under 90 was compared.", "The k-points can move a metal's low modes far: in our tests a denser mesh raised one by half in one metal, and made a large imaginary one real in another.", "The remaining notes are on the crystal's structure and ground state.", "r²SCAN puts the magnetic metals Cr, Fe and Co too low in energy beside many of their compounds, so one that has been made can seem unstable, most of all where that element is among its competing phases."], "caution": "Some of these results are doubtful; see the notes after them.", "structure": {"cell": {"a": 5.41, "c": 9.862}, "sites": [["Cr", "4c", 0, 0, 0], ["Cr", "16l", 0.1714, 0.6714, 0.1459], ["B", "4a", 0, 0, 0.25], ["B", "8h", 0.3819, 0.8819, 0]], "relaxed_in": "r²SCAN", "starting_structure": "a calculated one from the Materials Project"}, "values": {"highest_mode_slope_cm-1_per_GPa": 3.1, "highest_mode_gruneisen_parameter": 1.26, "least_gruneisen_parameter_of_modes_from_50_cm-1": 1.0, "modes": [{"frequency_cm-1": 186, "symmetry": "A2u", "allowed_in": "infrared", "gruneisen_parameter": 2.23, "slope_cm-1_per_GPa": 1.3, "kinetic_energy_and_motion": "Cr 96%"}, {"frequency_cm-1": 210, "symmetry": "A1u", "allowed_in": "neither Raman nor infrared", "gruneisen_parameter": 1.71, "slope_cm-1_per_GPa": 1.2, "kinetic_energy_and_motion": "Cr 100%"}, {"frequency_cm-1": 222, "symmetry": "B2u", "allowed_in": "neither Raman nor infrared", "gruneisen_parameter": 2.22, "slope_cm-1_per_GPa": 1.6, "kinetic_energy_and_motion": "Cr 100%"}, {"frequency_cm-1": 226, "symmetry": "B1u", "allowed_in": "neither Raman nor infrared", "gruneisen_parameter": 2.45, "slope_cm-1_per_GPa": 1.8, "kinetic_energy_and_motion": "Cr 94%"}, {"frequency_cm-1": 242, "symmetry": "B1g", "allowed_in": "Raman", "gruneisen_parameter": 1.79, "slope_cm-1_per_GPa": 1.4, "kinetic_energy_and_motion": "Cr 99%"}, {"frequency_cm-1": 246, "symmetry": "B1u", "allowed_in": "neither Raman nor infrared", "gruneisen_parameter": 1.59, "slope_cm-1_per_GPa": 1.3, "kinetic_energy_and_motion": "Cr 96%"}, {"frequency_cm-1": 249, "symmetry": "Eg", "allowed_in": "Raman", "gruneisen_parameter": 1.61, "slope_cm-1_per_GPa": 1.3, "kinetic_energy_and_motion": "Cr 100%"}, {"frequency_cm-1": 257, "symmetry": "A1g", "allowed_in": "Raman", "gruneisen_parameter": 1.78, "slope_cm-1_per_GPa": 1.5, "kinetic_energy_and_motion": "Cr 98%"}, {"frequency_cm-1": 258, "symmetry": "Eg", "allowed_in": "Raman", "gruneisen_parameter": 1.45, "slope_cm-1_per_GPa": 1.2, "kinetic_energy_and_motion": "Cr 97%"}, {"frequency_cm-1": 262, "symmetry": "Eu", "allowed_in": "infrared", "gruneisen_parameter": 1.31, "slope_cm-1_per_GPa": 1.1, "kinetic_energy_and_motion": "Cr 91%"}, {"frequency_cm-1": 267, "symmetry": "B2g", "allowed_in": "Raman", "gruneisen_parameter": 1.59, "slope_cm-1_per_GPa": 1.4, "kinetic_energy_and_motion": "Cr 100%"}, {"frequency_cm-1": 272, "symmetry": "A2u", "allowed_in": "infrared", "gruneisen_parameter": 1.66, "slope_cm-1_per_GPa": 1.5, "kinetic_energy_and_motion": "Cr 100%"}, {"frequency_cm-1": 277, "symmetry": "Eu", "allowed_in": "infrared", "gruneisen_parameter": 1.36, "slope_cm-1_per_GPa": 1.2, "kinetic_energy_and_motion": "Cr 98%"}, {"frequency_cm-1": 288, "symmetry": "A2g", "allowed_in": "neither Raman nor infrared", "gruneisen_parameter": 1.0, "slope_cm-1_per_GPa": 0.9, "kinetic_energy_and_motion": "Cr 86%"}, {"frequency_cm-1": 302, "symmetry": "Eg", "allowed_in": "Raman", "gruneisen_parameter": 1.84, "slope_cm-1_per_GPa": 1.8, "kinetic_energy_and_motion": "Cr 93%"}, {"frequency_cm-1": 328, "symmetry": "Eu", "allowed_in": "infrared", "gruneisen_parameter": 1.36, "slope_cm-1_per_GPa": 1.4, "kinetic_energy_and_motion": "Cr 97%"}, {"frequency_cm-1": 328, "symmetry": "B2g", "allowed_in": "Raman", "gruneisen_parameter": 1.99, "slope_cm-1_per_GPa": 2.1, "kinetic_energy_and_motion": "Cr 100%"}, {"frequency_cm-1": 329, "symmetry": "A1u", "allowed_in": "neither Raman nor infrared", "gruneisen_parameter": 1.93, "slope_cm-1_per_GPa": 2.0, "kinetic_energy_and_motion": "Cr 100%"}, {"frequency_cm-1": 335, "symmetry": "Eu", "allowed_in": "infrared", "gruneisen_parameter": 1.6, "slope_cm-1_per_GPa": 1.7, "kinetic_energy_and_motion": "Cr 96%"}, {"frequency_cm-1": 366, "symmetry": "A1g", "allowed_in": "Raman", "gruneisen_parameter": 1.81, "slope_cm-1_per_GPa": 2.1, "kinetic_energy_and_motion": "Cr 100%"}, {"frequency_cm-1": 462, "symmetry": "A2u", "allowed_in": "infrared", "gruneisen_parameter": 1.78, "slope_cm-1_per_GPa": 2.6, "kinetic_energy_and_motion": "B 95%; stretches Cr–B"}, {"frequency_cm-1": 477, "symmetry": "A2g", "allowed_in": "neither Raman nor infrared", "gruneisen_parameter": 1.83, "slope_cm-1_per_GPa": 2.8, "kinetic_energy_and_motion": "B 88%; stretches Cr–B"}, {"frequency_cm-1": 550, "symmetry": "Eu", "allowed_in": "infrared", "gruneisen_parameter": 1.87, "slope_cm-1_per_GPa": 3.3, "kinetic_energy_and_motion": "B 93%; stretches Cr–B"}, {"frequency_cm-1": 551, "symmetry": "Eg", "allowed_in": "Raman", "gruneisen_parameter": 1.86, "slope_cm-1_per_GPa": 3.3, "kinetic_energy_and_motion": "B 93%; stretches Cr–B"}, {"frequency_cm-1": 606, "symmetry": "Eu", "allowed_in": "infrared", "gruneisen_parameter": 1.25, "slope_cm-1_per_GPa": 2.4, "kinetic_energy_and_motion": "B 90%; shifts B₂ groups"}, {"frequency_cm-1": 614, "symmetry": "Eg", "allowed_in": "Raman", "gruneisen_parameter": 1.32, "slope_cm-1_per_GPa": 2.6, "kinetic_energy_and_motion": "B 97%; turns B₂ groups"}, {"frequency_cm-1": 636, "symmetry": "B1u", "allowed_in": "neither Raman nor infrared", "gruneisen_parameter": 1.42, "slope_cm-1_per_GPa": 2.9, "kinetic_energy_and_motion": "B 90%; shifts B₂ groups"}, {"frequency_cm-1": 637, "symmetry": "A2u", "allowed_in": "infrared", "gruneisen_parameter": 1.39, "slope_cm-1_per_GPa": 2.9, "kinetic_energy_and_motion": "B 89%; shifts B₂ groups"}, {"frequency_cm-1": 672, "symmetry": "B1g", "allowed_in": "Raman", "gruneisen_parameter": 1.33, "slope_cm-1_per_GPa": 2.9, "kinetic_energy_and_motion": "B 99%; turns B₂ groups"}, {"frequency_cm-1": 685, "symmetry": "A2g", "allowed_in": "neither Raman nor infrared", "gruneisen_parameter": 1.31, "slope_cm-1_per_GPa": 2.9, "kinetic_energy_and_motion": "B 98%; turns B₂ groups"}, {"frequency_cm-1": 717, "symmetry": "Eu", "allowed_in": "infrared", "gruneisen_parameter": 1.41, "slope_cm-1_per_GPa": 3.3, "kinetic_energy_and_motion": "B 88%; shifts B₂ groups"}, {"frequency_cm-1": 742, "symmetry": "A1g", "allowed_in": "Raman", "gruneisen_parameter": 1.23, "slope_cm-1_per_GPa": 2.9, "kinetic_energy_and_motion": "B 98%; stretches B–B"}, {"frequency_cm-1": 759, "symmetry": "B2g", "allowed_in": "Raman", "gruneisen_parameter": 1.26, "slope_cm-1_per_GPa": 3.1, "kinetic_energy_and_motion": "B 99%; stretches B–B"}], "bulk_modulus_GPa": 310, "percent_change_of_axes_for_1_percent_of_volume": {"a": 0.33, "c": 0.35}}, "ground_state": {"method": "r²SCAN", "program": "dft", "energy_above_hull_meV_per_atom": 39, "magnetic_order": "none"}, "notes_on_the_results": {"notes": ["If it's really a metal, free electrons largely hide the infrared lines.", "A separate calculation of its harmonic spectrum, by frozen waves, found no imaginary mode at its own wavevectors."]}, "run_times": {"this_property": ["r²SCAN relaxation in a fixed cell, 5 runs (16 atoms, 600 k-points): from 9 s (2 steps) to 16 s (3 steps) on 16 vCPUs (AMD EPYC), summing to 66 s.", "r²SCAN DFPT Γ-point phonons with their ground state, 3 runs (16 atoms, 600 k-points): 23 to 28 min each on 16 vCPUs (AMD EPYC), summing to 75 min.", "Together these used 20 vCPU-hours."]}}